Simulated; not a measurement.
{"formula": "RbBaAsI6", "space_group": "P312", "property": "electric field gradients and quadrupole couplings", "method": {"name": "r²SCAN+rVV10", "program": "dft", "known_error": "In our tests on 74 crystals, 83 quadrupole couplings of various elements lay typically 10% from the measured ones, and within 25% four times in five, though small ones can be far off."}, "notes": ["The gradients are for atoms at rest. Vzz is the tensor's principal value of largest size. A coupling is the size of eQVzz/h, for the isotope's tabulated quadrupole moment Q (Stone, IAEA, INDC(NDS)-0833, 2021).", "Spin–orbit coupling is left out, which can move the gradients at and beside I. In our tests it moved some heavy elements' by next to nothing, and Bi's in Bi₂Se₃ by over half.", "The remaining notes are on the crystal's structure and ground state.", "The gap of a halide in r²SCAN+rVV10 is typically 25 to 35% too narrow, by our tests.", "With spin–orbit coupling a gap in r²SCAN+rVV10 is usually too narrow, so it needn't be nearer the real one than the gap without."], "values": {"sites": {"Rb": {"Vzz_1e21_V_per_m2": -0.25, "asymmetry": 0.0, "isotope": "87Rb", "quadrupole_coupling_size_MHz": 0.819, "highest_NQR_line_MHz": 0.41}, "Ba": {"Vzz_1e21_V_per_m2": 5.42, "asymmetry": 0.0, "isotope": "137Ba", "quadrupole_coupling_size_MHz": 31.0, "highest_NQR_line_MHz": 15.5}, "As": {"Vzz_1e21_V_per_m2": 0.132, "asymmetry": 0.0, "isotope": "75As", "quadrupole_coupling_size_MHz": 0.991, "highest_NQR_line_MHz": 0.495}, "I": {"Vzz_1e21_V_per_m2": 47.9, "asymmetry": 0.25, "Vzz_axis": "towards a neighbouring As", "isotope": "127I", "quadrupole_coupling_size_MHz": 797, "highest_NQR_line_MHz": 236}}}, "structure": {"cell": {"a": 8.264, "c": 7.314}, "sites": [["Rb", "1a", 0, 0, 0], ["Ba", "1d", "1/3", "2/3", 0.5], ["As", "1f", "2/3", "1/3", 0.5], ["I", "6l", 0.39, 0.0493, 0.7344]], "relaxed_in": "r²SCAN+rVV10", "starting_structure": "a calculated one from the Alexandria database"}, "ground_state": {"method": "r²SCAN+rVV10", "program": "dft", "energy_above_hull_meV_per_atom": 105, "magnetic_order": "none"}, "notes_on_the_results": {"notes": ["By Löwdin's projections, I's p orbital along the axis of Vzz holds 1.55 electrons, and the two across it 1.89 each on average. These counts move charge from anions to cations, so they compare only between sites with like neighbours, and to about 0.03 electron. In our tests such counts followed large changes of a gradient, but not always those of about 10%."]}, "run_times": {"this_property": ["r²SCAN+rVV10 single point with electric field gradients (9 atoms, 96 k-points): 66 s on 4 vCPUs (Intel Xeon).", "r²SCAN+rVV10 single point (9 atoms, 96 k-points): 56 s on 4 vCPUs (Intel Xeon).", "Together these used 8.1 vCPU-minutes."]}}